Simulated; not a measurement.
{"series": "decomposition of an adsorbed fragment, as the crystal changes (reaction: BCl* → B* + Cl*; face: (001)-2×1; cover of the other sites: none; site: neighbouring atoms of two dimers in one row, bridged)", "what_changes": "the crystal", "about": "These values are gathered from the members' own records, and the series may have further members that aren't given here. A pair of members is compared in the methods that have both. The methods disagree on it if two put it in opposite orders, each by more than any stated margin, and it's otherwise too close to tell if one is within that margin. Signs are counted likewise. A percentage is null where the mean size is within the margin. Agreement between methods doesn't show that they're right.", "quantities": [{"quantity": "the barrier from the lowest earlier minimum on the surface to the saddle, in eV", "methods_and_checks": ["Plane-wave PAW DFT on slabs in the DFT code, with no zero-point terms. A learned potential proposed the structures, r²SCAN+rVV10 converged them, and any other method is a single point on those. This sort of step missed our check against measurements. Against a barrier that we estimated from the measured lifetime of SiH₃ on Si(001) and an assumed prefactor, with zero-point terms added and the lowest of our mechanisms, r²SCAN+rVV10 was 0.34 eV too low (36% of its size). On the same structures the error was 0.34 eV (37%) in HSE06-D3(BJ), 0.53 eV (56%) in rev-vdW-DF2, 0.40 eV (43%) in RPBE. RPBE has no dispersion term, so can put a state that dispersion binds, as it does a large adsorbed molecule, far too high. The methods' agreement is therefore also counted without it."], "members": [{"member": "Ge, bridging neighbouring atoms of two dimers in one row (Ge and Ge)", "note": "Its own record lists a doubt.", "r²SCAN+rVV10": 1.46, "HSE06-D3(BJ)": 1.58, "rev-vdW-DF2": 1.4, "RPBE": 1.38}, {"member": "Si, bridging neighbouring atoms of two dimers in one row (Si and Si)", "note": "Its own record lists a doubt.", "r²SCAN+rVV10": 1.39, "HSE06-D3(BJ)": 1.47, "rev-vdW-DF2": 1.09, "RPBE": 1.07}], "agreement": {"margin": 0.03, "all methods but RPBE": {"on_each_member's_sign": {"agree": 2, "disagree": 0}, "on_each_pair's_order": {"agree": 1, "disagree": 0}}, "all methods": {"on_each_member's_sign": {"agree": 2, "disagree": 0}, "on_each_pair's_order": {"agree": 1, "disagree": 0}}, "HSE06-D3(BJ) against r²SCAN+rVV10": {"on_each_member's_sign": {"agree": 2, "disagree": 0}, "on_each_pair's_order": {"agree": 1, "disagree": 0}, "mean_difference": 0.1, "mean_absolute_difference_as_percent_of_the_mean_size": 7.0, "mean_absolute_difference_in_changes_between_members_as_percent_of_their_mean_size": 57.1}, "rev-vdW-DF2 against r²SCAN+rVV10": {"on_each_member's_sign": {"agree": 2, "disagree": 0}, "on_each_pair's_order": {"agree": 1, "disagree": 0}, "mean_difference": -0.18, "mean_absolute_difference_as_percent_of_the_mean_size": 12.6, "mean_absolute_difference_in_changes_between_members_as_percent_of_their_mean_size": 342.9}, "RPBE against r²SCAN+rVV10": {"on_each_member's_sign": {"agree": 2, "disagree": 0}, "on_each_pair's_order": {"agree": 1, "disagree": 0}, "mean_difference": -0.2, "mean_absolute_difference_as_percent_of_the_mean_size": 14.0, "mean_absolute_difference_in_changes_between_members_as_percent_of_their_mean_size": 342.9}}}, {"quantity": "the largest rise on the whole way from the reactants to the products, any desorption included, in eV", "methods_and_checks": ["Plane-wave PAW DFT on slabs in the DFT code, with no zero-point terms. A learned potential proposed the structures, r²SCAN+rVV10 converged them, and any other method is a single point on those. This sort of step missed our check against measurements. Against a barrier that we estimated from the measured lifetime of SiH₃ on Si(001) and an assumed prefactor, with zero-point terms added and the lowest of our mechanisms, r²SCAN+rVV10 was 0.34 eV too low (36% of its size). On the same structures the error was 0.34 eV (37%) in HSE06-D3(BJ), 0.53 eV (56%) in rev-vdW-DF2, 0.40 eV (43%) in RPBE. RPBE has no dispersion term, so can put a state that dispersion binds, as it does a large adsorbed molecule, far too high. The methods' agreement is therefore also counted without it."], "members": [{"member": "Ge, bridging neighbouring atoms of two dimers in one row (Ge and Ge)", "note": "Its own record lists a doubt.", "r²SCAN+rVV10": 1.46, "HSE06-D3(BJ)": 1.58, "rev-vdW-DF2": 1.4, "RPBE": 1.38}, {"member": "Si, bridging neighbouring atoms of two dimers in one row (Si and Si)", "note": "Its own record lists a doubt.", "r²SCAN+rVV10": 1.39, "HSE06-D3(BJ)": 1.47, "rev-vdW-DF2": 1.09, "RPBE": 1.07}], "agreement": {"margin": 0.03, "all methods but RPBE": {"on_each_member's_sign": {"agree": 2, "disagree": 0}, "on_each_pair's_order": {"agree": 1, "disagree": 0}}, "all methods": {"on_each_member's_sign": {"agree": 2, "disagree": 0}, "on_each_pair's_order": {"agree": 1, "disagree": 0}}, "HSE06-D3(BJ) against r²SCAN+rVV10": {"on_each_member's_sign": {"agree": 2, "disagree": 0}, "on_each_pair's_order": {"agree": 1, "disagree": 0}, "mean_difference": 0.1, "mean_absolute_difference_as_percent_of_the_mean_size": 7.0, "mean_absolute_difference_in_changes_between_members_as_percent_of_their_mean_size": 57.1}, "rev-vdW-DF2 against r²SCAN+rVV10": {"on_each_member's_sign": {"agree": 2, "disagree": 0}, "on_each_pair's_order": {"agree": 1, "disagree": 0}, "mean_difference": -0.18, "mean_absolute_difference_as_percent_of_the_mean_size": 12.6, "mean_absolute_difference_in_changes_between_members_as_percent_of_their_mean_size": 342.9}, "RPBE against r²SCAN+rVV10": {"on_each_member's_sign": {"agree": 2, "disagree": 0}, "on_each_pair's_order": {"agree": 1, "disagree": 0}, "mean_difference": -0.2, "mean_absolute_difference_as_percent_of_the_mean_size": 14.0, "mean_absolute_difference_in_changes_between_members_as_percent_of_their_mean_size": 342.9}}}, {"quantity": "the reaction energy, in eV", "methods_and_checks": ["Plane-wave PAW DFT on slabs in the DFT code, with no zero-point terms. A learned potential proposed the structures, r²SCAN+rVV10 converged them, and any other method is a single point on those. This sort of step missed our check against measurements. Against a barrier that we estimated from the measured lifetime of SiH₃ on Si(001) and an assumed prefactor, with zero-point terms added and the lowest of our mechanisms, r²SCAN+rVV10 was 0.34 eV too low (36% of its size). On the same structures the error was 0.34 eV (37%) in HSE06-D3(BJ), 0.53 eV (56%) in rev-vdW-DF2, 0.40 eV (43%) in RPBE. RPBE has no dispersion term, so can put a state that dispersion binds, as it does a large adsorbed molecule, far too high. The methods' agreement is therefore also counted without it."], "members": [{"member": "Ge, bridging neighbouring atoms of two dimers in one row (Ge and Ge)", "note": "Its own record lists a doubt.", "r²SCAN+rVV10": 0.56, "HSE06-D3(BJ)": 0.69, "rev-vdW-DF2": 0.61, "RPBE": 0.49}, {"member": "Si, bridging neighbouring atoms of two dimers in one row (Si and Si)", "note": "Its own record lists a doubt.", "r²SCAN+rVV10": 0.17, "HSE06-D3(BJ)": 0.32, "rev-vdW-DF2": 0.02, "RPBE": -0.06}], "agreement": {"margin": 0.03, "all methods but RPBE": {"on_each_member's_sign": {"agree": 1, "disagree": 0, "too_close_to_tell": 1}, "on_each_pair's_order": {"agree": 1, "disagree": 0}}, "all methods": {"on_each_member's_sign": {"agree": 1, "disagree": 1}, "on_each_pair's_order": {"agree": 1, "disagree": 0}}, "HSE06-D3(BJ) against r²SCAN+rVV10": {"on_each_member's_sign": {"agree": 2, "disagree": 0}, "on_each_pair's_order": {"agree": 1, "disagree": 0}, "mean_difference": 0.14, "mean_absolute_difference_as_percent_of_the_mean_size": 38.4, "mean_absolute_difference_in_changes_between_members_as_percent_of_their_mean_size": 5.1}, "rev-vdW-DF2 against r²SCAN+rVV10": {"on_each_member's_sign": {"agree": 1, "disagree": 0, "too_close_to_tell": 1}, "on_each_pair's_order": {"agree": 1, "disagree": 0}, "mean_difference": -0.05, "mean_absolute_difference_as_percent_of_the_mean_size": 27.4, "mean_absolute_difference_in_changes_between_members_as_percent_of_their_mean_size": 51.3}, "RPBE against r²SCAN+rVV10": {"on_each_member's_sign": {"agree": 1, "disagree": 1}, "on_each_pair's_order": {"agree": 1, "disagree": 0}, "mean_difference": -0.15, "mean_absolute_difference_as_percent_of_the_mean_size": 41.1, "mean_absolute_difference_in_changes_between_members_as_percent_of_their_mean_size": 41.0}}}]}